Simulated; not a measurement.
{"formula": "Bi2MgIrO6", "space_group": "P2_1/c", "property": "electric field gradients and quadrupole couplings", "method": {"name": "r²SCAN", "program": "dft", "known_error": "These runs use the DFT code's usual PAW data, as the ground state did."}, "notes": ["Spin–orbit coupling is left out, which can move the gradients at and beside Bi and Ir. In our tests it moved some heavy elements' by next to nothing, and Bi's in Bi₂Se₃ by over half.", "The gradients are those of the magnetic state, whose order, uneven filling of the orbitals or slight distortion can give a site a gradient or an asymmetry that the structure's symmetry forbids. Where it makes a site's atoms differ, the largest is given. An NQR line leaves out the hyperfine field of that order, which would split it.", "The gradient at Ir depends on how its open d shell is filled, which spin–orbit coupling, left out here, can change. In our tests on four salts of Fe with nearly degenerate d orbitals, the splittings were mostly 1.6 to 3 times too large.", "The remaining notes are on the crystal's structure and ground state.", "Without a U, r²SCAN can turn an insulating oxide or halide with moments into a metal.", "The magnetic orders were compared without spin–orbit coupling, which is strong on Ir, and can change which is lowest.", "r²SCAN can give a metal moments that are too large, or that the real one lacks, and can choose the wrong order."], "caution": "Some of these results are doubtful; see the notes after them.", "structure": {"cell": {"a": 5.568, "b": 5.721, "c": 9.481, "beta": 124.01}, "sites": [["Bi", "4e", 0.2314, 0.0654, 0.727], ["Mg", "2a", 0, 0, 0], ["Ir", "2d", 0.5, 0, 0.5], ["O", "4e", 0.1637, 0.0331, 0.2572], ["O", "4e", 0.2034, 0.6808, 0.0221], ["O", "4e", 0.3466, 0.2284, 0.0598]], "relaxed_in": "r²SCAN", "starting_structure": "a calculated one from the Alexandria database"}, "values": {"sites": {"Bi": {"Vzz_1e21_V_per_m2": -21.2, "asymmetry": 0.87, "Vzz_axis": "at 48° to its shortest bond (to O)", "isotope": "209Bi", "quadrupole_coupling_size_MHz": 216, "highest_NQR_line_MHz": 33.7}, "Mg": {"Vzz_1e21_V_per_m2": 0.73, "asymmetry": 0.78, "isotope": "25Mg", "quadrupole_coupling_size_MHz": 3.51, "highest_NQR_line_MHz": 0.963}, "Ir": {"Vzz_1e21_V_per_m2": -20.6, "asymmetry": 0.53, "isotope": "191Ir", "quadrupole_coupling_size_MHz": 407, "highest_NQR_line_MHz": 213}, "O1": {"Vzz_1e21_V_per_m2": 5.33, "asymmetry": 0.42, "isotope": "17O", "quadrupole_coupling_size_MHz": 3.3, "highest_NQR_line_MHz": 0.959}, "O2": {"Vzz_1e21_V_per_m2": 5.62, "asymmetry": 0.62, "isotope": "17O", "quadrupole_coupling_size_MHz": 3.48, "highest_NQR_line_MHz": 0.98}, "O3": {"Vzz_1e21_V_per_m2": 5.83, "asymmetry": 0.5, "isotope": "17O", "quadrupole_coupling_size_MHz": 3.61, "highest_NQR_line_MHz": 1.04}}}, "ground_state": {"method": "r²SCAN", "program": "dft", "energy_above_hull_meV_per_atom": 54, "magnetic_order": "ferromagnetic", "kind_of_order_is_decided_in_this_method": false}, "notes_on_the_results": {"notes": ["The gradients are for atoms at rest. Vzz is the tensor's principal value of largest size. A coupling is the size of eQVzz/h, for the isotope's tabulated quadrupole moment Q (Stone, IAEA, INDC(NDS)-0833, 2021, and for Bi arXiv:2503.19488). A site's number counts its element's sites in the structure's order.", "By Löwdin's projections in the DFT code, Bi's p orbital along the axis of Vzz holds 0.61 electrons, and the two across it 0.53 each on average. These counts move charge from anions to cations, so they compare only between sites with like neighbours, and to about 0.03 electron. In our tests an imbalance of under 0.2 electron followed the gradient poorly.", "The gradient at Ir is less sure than the known error says.", "At Mg, Ir, O1, O2 and O3, a coarser mesh of k-points may change the gradient by up to a quarter, or by 0.04 × 10²¹ V/m² where it is small.", "Where the asymmetry is near 1, Vzz's sign and axis say little.", "The remaining notes are on the crystal's structure and ground state.", "The magnetic order is undecided, since the lowest states are too close to rank with confidence."]}, "run_times": {"this_property": ["r²SCAN single point with electric field gradients (20 atoms, 768 k-points, spin-polarised): 84 s on 16 vCPUs (Intel Xeon).", "r²SCAN single point with electric field gradients on a coarser k-mesh as a check (20 atoms, 350 k-points, spin-polarised): 75 s on 16 vCPUs (Intel Xeon).", "r²SCAN single point (20 atoms, 480 k-points, spin-polarised): 1.9 min on 16 vCPUs (AMD EPYC).", "Together these used 72 vCPU-minutes."]}}